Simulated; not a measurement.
{"series": "A free film of antipolar orthorhombic (Pbca) Hf0.5Zr0.5O2 with (010) faces, 6 layers of cations thick, at its crystal's own lattice, with n × (H2O taken up) on each face of the cell", "what_changes": "the number n", "about": "These values are gathered from the members' own records, and the series may have further members that aren't given here. A pair of members is compared in the methods that have both. The methods disagree on it if two put it in opposite orders, each by more than any stated margin, and it's otherwise too close to tell if one is within that margin. Signs are counted likewise. A percentage is null where the mean size is within the margin. Agreement between methods doesn't show that they're right.", "quantities": [{"quantity": "the mean surface energy of its two faces, against free H2O at 0 K, in J/m²", "methods_and_checks": ["Single points, in VASP unless another code is named, on r²SCAN+rVV10 structures that the learned potential PET-MAD searched, at 0 K with static nuclei. One-shot HSE06 is HSE06's energy and levels on r²SCAN+rVV10's orbitals, without self-consistency. r²SCAN+rVV10's adsorption energies of water, with no vibrations, against 10 heats measured on oxides' powders: 39% off on average (our mark is 25%), and 10 are too large in size; the changes between them are 59% off (mark 50%), and 26 of 33 go the right way. This missed our marks. r²SCAN+rVV10's adsorption energies of water and ammonia, with no vibrations, against 6 from thermal desorption off single faces of TiO2 and MgO: 24% off on average (our mark is 25%), and 5 are too large in size; the changes between them are 40% off (mark 50%), and 6 of 6 go the right way. This met our marks. r²SCAN+rVV10's surface energies with water, against 7 measured on powders: 62% off on average (our mark is 25%), and 0 are too large in size; the changes between them are 92% off (mark 50%), and 13 of 17 go the right way. This missed our marks. A search with twice the effort, from another seed, found a lower form, by over 0.02 J/m², in 3 of 34 films with an ending or moved ions that keep their phase. The largest gain was 0.09 J/m², or 8% of their mean surface energy. The records give the forms so found, but a film with no such start may have missed as much."], "members": [{"member": "n = 2", "note": "The bare film that its change counts from is only metastable, 0.06 J/m² over one that has left the phase, in r²SCAN+rVV10.", "r²SCAN+rVV10": 0.57, "r²SCAN": 0.42, "PBEsol": 0.379, "LDA": 0.331, "one-shot HSE06": 0.395}, {"member": "n = 5", "note": "The bare film that its change counts from is only metastable, 0.06 J/m² over one that has left the phase, in r²SCAN+rVV10. Some of its molecules are on no cation, and its levels depend on how those are turned, so they aren't compared.", "r²SCAN+rVV10": -0.276, "r²SCAN": -0.287, "PBEsol": -0.307, "LDA": -0.702, "one-shot HSE06": -0.128}], "agreement": {"margin": 0.02, "all methods": {"on_each_member's_sign": {"agree": 2, "disagree": 0}, "on_each_pair's_order": {"agree": 1, "disagree": 0}}, "r²SCAN against r²SCAN+rVV10": {"on_each_member's_sign": {"agree": 2, "disagree": 0}, "on_each_pair's_order": {"agree": 1, "disagree": 0}, "mean_difference": -0.0805, "mean_absolute_difference_as_percent_of_the_mean_size": 19.0, "mean_absolute_difference_in_changes_between_members_as_percent_of_their_mean_size": 16.4}, "PBEsol against r²SCAN+rVV10": {"on_each_member's_sign": {"agree": 2, "disagree": 0}, "on_each_pair's_order": {"agree": 1, "disagree": 0}, "mean_difference": -0.111, "mean_absolute_difference_as_percent_of_the_mean_size": 26.2, "mean_absolute_difference_in_changes_between_members_as_percent_of_their_mean_size": 18.9}, "LDA against r²SCAN+rVV10": {"on_each_member's_sign": {"agree": 2, "disagree": 0}, "on_each_pair's_order": {"agree": 1, "disagree": 0}, "mean_difference": -0.332, "mean_absolute_difference_as_percent_of_the_mean_size": 78.6, "mean_absolute_difference_in_changes_between_members_as_percent_of_their_mean_size": 22.1}, "one-shot HSE06 against r²SCAN+rVV10": {"on_each_member's_sign": {"agree": 2, "disagree": 0}, "on_each_pair's_order": {"agree": 1, "disagree": 0}, "mean_difference": -0.0135, "mean_absolute_difference_as_percent_of_the_mean_size": 38.2, "mean_absolute_difference_in_changes_between_members_as_percent_of_their_mean_size": 38.2}}}, {"quantity": "the film's energy over the compound's usual crystal, against free H2O at 0 K, in meV per cation", "methods_and_checks": ["Single points, in VASP unless another code is named, on r²SCAN+rVV10 structures that the learned potential PET-MAD searched, at 0 K with static nuclei. One-shot HSE06 is HSE06's energy and levels on r²SCAN+rVV10's orbitals, without self-consistency. r²SCAN+rVV10's adsorption energies of water, with no vibrations, against 10 heats measured on oxides' powders: 39% off on average (our mark is 25%), and 10 are too large in size; the changes between them are 59% off (mark 50%), and 26 of 33 go the right way. This missed our marks. r²SCAN+rVV10's adsorption energies of water and ammonia, with no vibrations, against 6 from thermal desorption off single faces of TiO2 and MgO: 24% off on average (our mark is 25%), and 5 are too large in size; the changes between them are 40% off (mark 50%), and 6 of 6 go the right way. This met our marks. r²SCAN+rVV10's surface energies with water, against 7 measured on powders: 62% off on average (our mark is 25%), and 0 are too large in size; the changes between them are 92% off (mark 50%), and 13 of 17 go the right way. This missed our marks. A search with twice the effort, from another seed, found a lower form, by over 0.02 J/m², in 3 of 34 films with an ending or moved ions that keep their phase. The largest gain was 0.09 J/m², or 8% of their mean surface energy. The records give the forms so found, but a film with no such start may have missed as much."], "members": [{"member": "n = 2", "note": "The bare film that its change counts from is only metastable, 0.06 J/m² over one that has left the phase, in r²SCAN+rVV10.", "r²SCAN+rVV10": 172.0, "r²SCAN": 151.7, "PBEsol": 141.0, "LDA": 114.2, "one-shot HSE06": 158.9}, {"member": "n = 5", "note": "The bare film that its change counts from is only metastable, 0.06 J/m² over one that has left the phase, in r²SCAN+rVV10. Some of its molecules are on no cation, and its levels depend on how those are turned, so they aren't compared.", "r²SCAN+rVV10": -51.3, "r²SCAN": -34.9, "PBEsol": -40.2, "LDA": -158.4, "one-shot HSE06": 21.0}], "agreement": {"margin": 3.0, "all methods": {"on_each_member's_sign": {"agree": 1, "disagree": 1}, "on_each_pair's_order": {"agree": 1, "disagree": 0}}, "r²SCAN against r²SCAN+rVV10": {"on_each_member's_sign": {"agree": 2, "disagree": 0}, "on_each_pair's_order": {"agree": 1, "disagree": 0}, "mean_difference": -1.95, "mean_absolute_difference_as_percent_of_the_mean_size": 16.4, "mean_absolute_difference_in_changes_between_members_as_percent_of_their_mean_size": 16.4}, "PBEsol against r²SCAN+rVV10": {"on_each_member's_sign": {"agree": 2, "disagree": 0}, "on_each_pair's_order": {"agree": 1, "disagree": 0}, "mean_difference": -9.95, "mean_absolute_difference_as_percent_of_the_mean_size": 18.9, "mean_absolute_difference_in_changes_between_members_as_percent_of_their_mean_size": 18.9}, "LDA against r²SCAN+rVV10": {"on_each_member's_sign": {"agree": 2, "disagree": 0}, "on_each_pair's_order": {"agree": 1, "disagree": 0}, "mean_difference": -82.5, "mean_absolute_difference_as_percent_of_the_mean_size": 73.8, "mean_absolute_difference_in_changes_between_members_as_percent_of_their_mean_size": 22.1}, "one-shot HSE06 against r²SCAN+rVV10": {"on_each_member's_sign": {"agree": 1, "disagree": 1}, "on_each_pair's_order": {"agree": 1, "disagree": 0}, "mean_difference": 29.6, "mean_absolute_difference_as_percent_of_the_mean_size": 38.2, "mean_absolute_difference_in_changes_between_members_as_percent_of_their_mean_size": 38.2}}}, {"quantity": "the energy of the change from the bare film, against free H2O at 0 K, in eV for each (H2O taken up)", "methods_and_checks": ["Single points, in VASP unless another code is named, on r²SCAN+rVV10 structures that the learned potential PET-MAD searched, at 0 K with static nuclei. One-shot HSE06 is HSE06's energy and levels on r²SCAN+rVV10's orbitals, without self-consistency. r²SCAN+rVV10's adsorption energies of water, with no vibrations, against 10 heats measured on oxides' powders: 39% off on average (our mark is 25%), and 10 are too large in size; the changes between them are 59% off (mark 50%), and 26 of 33 go the right way. This missed our marks. r²SCAN+rVV10's adsorption energies of water and ammonia, with no vibrations, against 6 from thermal desorption off single faces of TiO2 and MgO: 24% off on average (our mark is 25%), and 5 are too large in size; the changes between them are 40% off (mark 50%), and 6 of 6 go the right way. This met our marks. r²SCAN+rVV10's surface energies with water, against 7 measured on powders: 62% off on average (our mark is 25%), and 0 are too large in size; the changes between them are 92% off (mark 50%), and 13 of 17 go the right way. This missed our marks. A search with twice the effort, from another seed, found a lower form, by over 0.02 J/m², in 3 of 34 films with an ending or moved ions that keep their phase. The largest gain was 0.09 J/m², or 8% of their mean surface energy. The records give the forms so found, but a film with no such start may have missed as much."], "members": [{"member": "n = 2", "note": "The bare film that its change counts from is only metastable, 0.06 J/m² over one that has left the phase, in r²SCAN+rVV10.", "r²SCAN+rVV10": -2.408, "r²SCAN": -2.227, "PBEsol": -2.088, "LDA": -2.535, "one-shot HSE06": -2.003}, {"member": "n = 5", "note": "The bare film that its change counts from is only metastable, 0.06 J/m² over one that has left the phase, in r²SCAN+rVV10. Some of its molecules are on no cation, and its levels depend on how those are turned, so they aren't compared.", "r²SCAN+rVV10": -1.499, "r²SCAN": -1.338, "PBEsol": -1.27, "LDA": -1.668, "one-shot HSE06": -1.132}], "agreement": {"margin": 0.03, "all methods": {"on_each_member's_sign": {"agree": 2, "disagree": 0}, "on_each_pair's_order": {"agree": 1, "disagree": 0}}, "r²SCAN against r²SCAN+rVV10": {"on_each_member's_sign": {"agree": 2, "disagree": 0}, "on_each_pair's_order": {"agree": 1, "disagree": 0}, "mean_difference": 0.171, "mean_absolute_difference_as_percent_of_the_mean_size": 8.8, "mean_absolute_difference_in_changes_between_members_as_percent_of_their_mean_size": 2.2}, "PBEsol against r²SCAN+rVV10": {"on_each_member's_sign": {"agree": 2, "disagree": 0}, "on_each_pair's_order": {"agree": 1, "disagree": 0}, "mean_difference": 0.274, "mean_absolute_difference_as_percent_of_the_mean_size": 14.1, "mean_absolute_difference_in_changes_between_members_as_percent_of_their_mean_size": 10.0}, "LDA against r²SCAN+rVV10": {"on_each_member's_sign": {"agree": 2, "disagree": 0}, "on_each_pair's_order": {"agree": 1, "disagree": 0}, "mean_difference": -0.148, "mean_absolute_difference_as_percent_of_the_mean_size": 7.6, "mean_absolute_difference_in_changes_between_members_as_percent_of_their_mean_size": 4.6}, "one-shot HSE06 against r²SCAN+rVV10": {"on_each_member's_sign": {"agree": 2, "disagree": 0}, "on_each_pair's_order": {"agree": 1, "disagree": 0}, "mean_difference": 0.386, "mean_absolute_difference_as_percent_of_the_mean_size": 19.8, "mean_absolute_difference_in_changes_between_members_as_percent_of_their_mean_size": 4.2}}}, {"quantity": "the mean surface stress, in N/m", "methods_and_checks": ["Single points, in VASP unless another code is named, on r²SCAN+rVV10 structures that the learned potential PET-MAD searched, at 0 K with static nuclei. One-shot HSE06 is HSE06's energy and levels on r²SCAN+rVV10's orbitals, without self-consistency. It hasn't been checked against measurements. A search with twice the effort, from another seed, found a lower form, by over 0.02 J/m², in 3 of 34 films with an ending or moved ions that keep their phase. The largest gain was 0.09 J/m², or 8% of their mean surface energy. The records give the forms so found, but a film with no such start may have missed as much."], "members": [{"member": "n = 2", "note": "The bare film that its change counts from is only metastable, 0.06 J/m² over one that has left the phase, in r²SCAN+rVV10.", "r²SCAN+rVV10": -0.98}, {"member": "n = 5", "note": "The bare film that its change counts from is only metastable, 0.06 J/m² over one that has left the phase, in r²SCAN+rVV10. Some of its molecules are on no cation, and its levels depend on how those are turned, so they aren't compared.", "r²SCAN+rVV10": -1.2}]}]}